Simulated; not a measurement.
{"formula": "Zr2W4Zn3C3", "space_group": "C2/c", "property": "orbital make-up of the electronic states", "method": {"name": "r²SCAN, with Löwdin's projections of the states", "program": "our DFT code", "known_error": "In our tests on 61 crystals, our DFT code and VASP agreed within 0.05 eV on a centre and 1 point on a share nine times in ten, but another choice of orbitals often changes a share by 10 to 60% of itself, and typically moves a centre by 0.1 eV, or by 0.3 for an early metal's d and 0.7 for a metal's p."}, "notes": ["Our DFT code projects the states on free atoms' orbitals, made orthogonal by Löwdin's method, and our own script averages over energy, so counts and shares are approximate.", "A shell's centre is the mean energy of the middle 80% of its filled states, over all its element's atoms, and its marks are the means around their 10% and 90% points. Its count includes its share of the bonds, so a formally empty shell has one too.", "In our tests against measurement (in arXiv:1505.05245 and arXiv:2007.11150), r²SCAN put the d states of Zn and Cd 1.6 to 3.2 eV too high.", "Energies are from the Fermi level, and states are counted down to −17 eV. A shell may have gaps between its marks, so its centre is a mean and needn't be a level. Weight in a distant band can pull a mark far out, and the centre too.", "Densities of states are of both spins, and are converged to about 5%, except beside narrow peaks and in dips. Those at the Fermi level are averaged over about 0.1 eV, so beside a steep edge they take in its tail.", "The rest of the states lies in shells that aren't named, such as most elements' outer s, or in no orbital, as between the atoms. Most metals' empty p shells aren't projected on, so their neighbours' counts and shares take in part of that weight.", "These states are calculated without spin–orbit coupling, which would split W 5d."], "values": {"filled_shells": {"Zr 4d": {"electrons_per_atom": 3.1, "centre_eV": -2.85, "lower_mark_eV": -7.8, "upper_mark_eV": -0.5}, "W 5d": {"electrons_per_atom": 5.0, "centre_eV": -3.69, "lower_mark_eV": -8.4, "upper_mark_eV": -0.8}, "Zn 3d": {"electrons_per_atom": 9.9, "centre_eV": -7.37, "lower_mark_eV": -7.8, "upper_mark_eV": -6.9}, "C 2p": {"electrons_per_atom": 3.2, "centre_eV": -5.53, "lower_mark_eV": -7.4, "upper_mark_eV": -3.1}}, "states_at_the_fermi_level_per_eV_per_atom": 0.38, "mean_states_per_eV_per_atom_in_ranges_from_the_fermi_level": {"−1.5 to 0 eV": 0.43, "−0.3 to 0 eV": 0.35, "0 to 0.3 eV": 0.37, "0 to 1.5 eV": 0.47}, "shares_at_the_fermi_level_percent": {"W 5d": 60, "Zr 4d": 22, "C 2p": 6, "Zn 3d": 1, "the rest": 10}, "states_at_the_fermi_level_per_eV_per_atom_of_its_element": {"Zr 4d": 0.5, "W 5d": 0.68, "Zn 3d": 0.018, "C 2p": 0.086}}, "structure": {"cell": {"a": 9.251, "b": 5.355, "c": 13.853, "beta": 103.25}, "sites": [["Zr", "8f", 0.0422, 0.0815, 0.8863], ["W", "8f", 0.1105, 0.4079, 0.0799], ["W", "8f", 0.2273, 0.4207, 0.42], ["Zn", "4e", 0, 0.4282, 0.25], ["Zn", "8f", 0.2444, 0.1583, 0.2513], ["C", "4c", 0.25, 0.25, 0], ["C", "8f", 0.0828, 0.2477, 0.4999]], "relaxed_in": "r²SCAN", "starting_structure": "a calculated one from the Open Quantum Materials Database"}, "ground_state": {"method": "r²SCAN", "program": "our DFT code", "energy_above_hull_meV_per_atom": 74, "magnetic_order": "none"}, "notes_on_the_results": {"notes": ["Within 1.5 eV of the Fermi level the density of states, per eV and atom and averaged over about 0.1 eV, is highest (0.62) at +1.20 eV. Within 1.5 eV of the Fermi level it is lowest (0.33) at −0.10 eV."]}, "run_times": {"this_property": ["Our DFT code, r²SCAN single point with density of states (24 atoms, 8×8×8 k-mesh, 15×15×15 k-mesh for the density of states): 9.1 min on 16 vCPUs (Intel Xeon)."]}}